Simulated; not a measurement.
{"material": "amorphous Y₀.₇Ti₀.₃O₁.₆₅ on GaN", "family": "amorphous insulators on GaN and silicon carbide", "design": {"channel": "GaN", "host": "Y", "guest": "Ti", "share": 0.3, "nitrogen": 0}, "what": "one periodic stack of amorphous Y₀.₇Ti₀.₃O₁.₆₅ and GaN(0001), with two interfaces", "formula": "Ga120Ti12Y28H18N120O75", "method": "Quenched from the melt with the learned potential PET-MAD, and partly relaxed in r²SCAN with the channel's inner planes held. The barriers use this stack's line-up, HSE06 edges for the channel, and dielectric-dependent PBE0 edges for the vibrating glass. The channel is two mirrored halves, whose backs are capped with hydrogen and face each other across a gap.", "check_against_measurements": {"summary": "Barriers for holes were compared with 18 photoemission values from three groups, mostly of simple oxides on GaN. A change of insulator within one group's values was 0.63 eV off, against 1.03 eV for predicting no change, but among the metal oxides alone it was hardly better than predicting no change. Barriers for electrons failed the same check (1.6 eV off, no better than no change), and oxynitrides, the interface's own dipole and the other properties are unchecked.", "properties": {"barrier for holes": {"bar": "missed, with an error in a change of 0.63 eV, where 0.5 was allowed and predicting no change gives 1.03", "least_change_taken_as_resolved": "0.65 eV"}}, "failed": {"barrier for electrons": "an error in a change of 1.63 eV, against a bar of 0.50 and 1.60 for predicting no change"}}, "known_limit": "Against 12 measured cases on GaN and SiC, ten of this method's conduction edges were within about 0.8 eV, as often high as low. MgO's was about 3 eV too low, and that of an oxide of Al and Ti 1.5 eV too high. So a change in the barrier for electrons between insulators was no better than predicting none.", "caveats": ["By our own rule, a cell is partly crystallised if its cations' strongest Bragg peak is over half a perfect crystal's. Glassy ones have 0.15 to 0.4 of it, and some lie between.", "The hybrid's gaps of these glasses can miss those of real films by about 2 eV either way. Silica's is 9.9 eV against a measured 8.9 (Afanas'ev and Stesmans, 2000), and MgO's barriers on GaN are 2.3 eV for holes and 0.1 for electrons, against a measured 1.2 and 2.8 (Supardan and colleagues, 2019)."], "quench_ps": 13.8, "partly_crystallised": false, "strongest_bragg_peak_of_the_cations": 0.313, "barriers_ev": {"electrons": 1.468, "holes": 0.893}, "r2scan_gap_at_one_k_point_ev": 2.427, "largest_force_left_ev_angstrom": 0.119, "structure_from_learned_potential": {"lattice_angstrom": [[9.567, 5.524, 0.0], [-9.567, 5.524, 0.0], [0.0, 0.0, 45.517]], "sites_fractional": [["Ga", 0.9976, 0.495, 0.6169], ["Ga", 0.1695, 0.8323, 0.6165], ["Ga", 0.0003, 0.9956, 0.6145], ["Ga", 0.1684, 0.338, 0.6158], ["Ga", 0.3334, 0.6679, 0.6161], ["Ga", 0.3322, 0.167, 0.6166], ["Ga", 0.4974, 0.5013, 0.6156], ["Ga", 0.6694, 0.8331, 0.6189], ["Ga", 0.5042, 0.001, 0.6172], ["Ga", 0.6704, 0.3373, 0.6155], ["Ga", 0.8393, 0.6679, 0.6151], ["Ga", 0.8384, 0.1677, 0.6147], ["N", 0.1645, 0.6634, 0.6028], ["N", 0.3369, 0.0006, 0.6033], ["N", 0.1655, 0.1678, 0.6022], ["N", 0.3334, 0.5029, 0.6012], ["N", 0.5027, 0.8331, 0.6031], ["N", 0.5006, 0.3345, 0.6025], ["N", 0.6696, 0.6677, 0.6037], ["N", 0.8335, 0.9973, 0.6022], ["N", 0.6695, 0.169, 0.6026], ["N", 0.8361, 0.5009, 0.6012], ["N", 0.0049, 0.8327, 0.601], ["N", 0.0014, 0.3336, 0.6013], ["Ga", 0.1661, 0.6659, 0.5597], ["Ga", 0.3339, 0.0001, 0.5599], ["Ga", 0.1666, 0.1671, 0.5593], ["Ga", 0.3331, 0.5005, 0.5589], ["Ga", 0.5007, 0.8332, 0.5599], ["Ga", 0.5, 0.3335, 0.5595], ["Ga", 0.6671, 0.6673, 0.5599], ["Ga", 0.8329, 0.999, 0.5594], ["Ga", 0.6668, 0.167, 0.5594], ["Ga", 0.834, 0.5001, 0.5589], ["Ga", 0.001, 0.8331, 0.5587], ["Ga", 0.0004, 0.3338, 0.5589], ["N", 0.0, 0.5, 0.5453], ["N", 0.1667, 0.8333, 0.5453], ["N", 0.0, 0.0, 0.5453], ["N", 0.1667, 0.3333, 0.5453], ["N", 0.3333, 0.6667, 0.5453], ["N", 0.3333, 0.1667, 0.5453], ["N", 0.5, 0.5, 0.5453], ["N", 0.6667, 0.8333, 0.5453], ["N", 0.5, 0.0, 0.5453], ["N", 0.6667, 0.3333, 0.5453], ["N", 0.8333, 0.6667, 0.5453], ["N", 0.8333, 0.1667, 0.5453], ["Ga", 0.0, 0.5, 0.5023], ["Ga", 0.1667, 0.8333, 0.5023], ["Ga", 0.0, 0.0, 0.5023], ["Ga", 0.1667, 0.3333, 0.5023], ["Ga", 0.3333, 0.6667, 0.5023], ["Ga", 0.3333, 0.1667, 0.5023], ["Ga", 0.5, 0.5, 0.5023], ["Ga", 0.6667, 0.8333, 0.5023], ["Ga", 0.5, 0.0, 0.5023], ["Ga", 0.6667, 0.3333, 0.5023], ["Ga", 0.8333, 0.6667, 0.5023], ["Ga", 0.8333, 0.1667, 0.5023], ["N", 0.1667, 0.6667, 0.4882], ["N", 0.3333, 1.0, 0.4882], ["N", 0.1667, 0.1667, 0.4882], ["N", 0.3333, 0.5, 0.4882], ["N", 0.5, 0.8333, 0.4882], ["N", 0.5, 0.3333, 0.4882], ["N", 0.6667, 0.6667, 0.4882], ["N", 0.8333, 1.0, 0.4882], ["N", 0.6667, 0.1667, 0.4882], ["N", 0.8333, 0.5, 0.4882], ["N", 0.0, 0.8333, 0.4882], ["N", 1.0, 0.3333, 0.4882], ["Ga", 0.1667, 0.6667, 0.4452], ["Ga", 0.3333, 1.0, 0.4452], ["Ga", 0.1667, 0.1667, 0.4452], ["Ga", 0.3333, 0.5, 0.4452], ["Ga", 0.5, 0.8333, 0.4452], ["Ga", 0.5, 0.3333, 0.4452], ["Ga", 0.6667, 0.6667, 0.4452], ["Ga", 0.8333, 1.0, 0.4452], ["Ga", 0.6667, 0.1667, 0.4452], ["Ga", 0.8333, 0.5, 0.4452], ["Ga", 0.0, 0.8333, 0.4452], ["Ga", 1.0, 0.3333, 0.4452], ["N", 0.0, 0.5, 0.4312], ["N", 0.1667, 0.8333, 0.4312], ["N", 0.0, 0.0, 0.4312], ["N", 0.1667, 0.3333, 0.4312], ["N", 0.3333, 0.6667, 0.4312], ["N", 0.3333, 0.1667, 0.4312], ["N", 0.5, 0.5, 0.4312], ["N", 0.6667, 0.8333, 0.4312], ["N", 0.5, 0.0, 0.4312], ["N", 0.6667, 0.3333, 0.4312], ["N", 0.8333, 0.6667, 0.4312], ["N", 0.8333, 0.1667, 0.4312], ["Ga", 0.0, 0.5, 0.3882], ["Ga", 0.1667, 0.8333, 0.3882], ["Ga", 0.0, 0.0, 0.3882], ["Ga", 0.1667, 0.3333, 0.3882], ["Ga", 0.3333, 0.6667, 0.3882], ["Ga", 0.3333, 0.1667, 0.3882], ["Ga", 0.5, 0.5, 0.3882], ["Ga", 0.6667, 0.8333, 0.3882], ["Ga", 0.5, 0.0, 0.3882], ["Ga", 0.6667, 0.3333, 0.3882], ["Ga", 0.8333, 0.6667, 0.3882], ["Ga", 0.8333, 0.1667, 0.3882], ["N", 0.1667, 0.6667, 0.3741], ["N", 0.3333, 1.0, 0.3741], ["N", 0.1667, 0.1667, 0.3741], ["N", 0.3333, 0.5, 0.3741], ["N", 0.5, 0.8333, 0.3741], ["N", 0.5, 0.3333, 0.3741], ["N", 0.6667, 0.6667, 0.3741], ["N", 0.8333, 1.0, 0.3741], ["N", 0.6667, 0.1667, 0.3741], ["N", 0.8333, 0.5, 0.3741], ["N", 0.0, 0.8333, 0.3741], ["N", 1.0, 0.3333, 0.3741], ["H", 0.3333, 1.0, 0.3517], ["H", 0.1667, 0.1667, 0.3517], ["H", 0.3333, 0.5, 0.3517], ["H", 0.5, 0.8333, 0.3517], ["H", 0.6667, 0.6667, 0.3517], ["H", 0.6667, 0.1667, 0.3517], ["H", 0.8333, 0.5, 0.3517], ["H", 0.0, 0.8333, 0.3517], ["H", 1.0, 0.3333, 0.3517], ["Ga", 0.9984, 0.5014, 0.0023], ["Ga", 0.1648, 0.8343, 0.0006], ["Ga", 0.0023, 0.0074, 0.0023], ["Ga", 0.1696, 0.336, 0.0035], ["Ga", 0.3336, 0.6661, 0.0008], ["Ga", 0.3278, 0.1621, 0.9987], ["Ga", 0.5027, 0.5029, 0.0013], ["Ga", 0.6676, 0.8373, 0.9982], ["Ga", 0.4992, 0.0025, 0.9982], ["Ga", 0.6641, 0.3369, 0.9965], ["Ga", 0.8357, 0.676, 0.9982], ["Ga", 0.8347, 0.1706, 0.0014], ["N", 0.1667, 0.6675, 0.0143], ["N", 0.3333, 0.9996, 0.0139], ["N", 0.1694, 0.1701, 0.0158], ["N", 0.3362, 0.5033, 0.0153], ["N", 0.4995, 0.8354, 0.0132], ["N", 0.4981, 0.3312, 0.0132], ["N", 0.6698, 0.6725, 0.0137], ["N", 0.8318, 0.0022, 0.0144], ["N", 0.6663, 0.1715, 0.0123], ["N", 0.8306, 0.5037, 0.0125], ["N", 0.0006, 0.8383, 0.0144], ["N", 0.9997, 0.3359, 0.0154], ["Ga", 0.1672, 0.6672, 0.0573], ["Ga", 0.3338, 0.0003, 0.0567], ["Ga", 0.1678, 0.1668, 0.0579], ["Ga", 0.3343, 0.5009, 0.0578], ["Ga", 0.5005, 0.8341, 0.0564], ["Ga", 0.4998, 0.3324, 0.0563], ["Ga", 0.6678, 0.6681, 0.0566], ["Ga", 0.8325, 0.9996, 0.0572], ["Ga", 0.666, 0.1676, 0.0562], ["Ga", 0.8317, 0.5002, 0.0563], ["Ga", 0.9998, 0.8333, 0.0571], ["Ga", 0.9996, 0.3333, 0.058], ["N", 0.0, 0.5, 0.0711], ["N", 0.1667, 0.8333, 0.0711], ["N", 0.0, 0.0, 0.0711], ["N", 0.1667, 0.3333, 0.0711], ["N", 0.3333, 0.6667, 0.0711], ["N", 0.3333, 0.1667, 0.0711], ["N", 0.5, 0.5, 0.0711], ["N", 0.6667, 0.8333, 0.0711], ["N", 0.5, 0.0, 0.0711], ["N", 0.6667, 0.3333, 0.0711], ["N", 0.8333, 0.6667, 0.0711], ["N", 0.8333, 0.1667, 0.0711], ["Ga", 0.0, 0.5, 0.1141], ["Ga", 0.1667, 0.8333, 0.1141], ["Ga", 0.0, 0.0, 0.1141], ["Ga", 0.1667, 0.3333, 0.1141], ["Ga", 0.3333, 0.6667, 0.1141], ["Ga", 0.3333, 0.1667, 0.1141], ["Ga", 0.5, 0.5, 0.1141], ["Ga", 0.6667, 0.8333, 0.1141], ["Ga", 0.5, 0.0, 0.1141], ["Ga", 0.6667, 0.3333, 0.1141], ["Ga", 0.8333, 0.6667, 0.1141], ["Ga", 0.8333, 0.1667, 0.1141], ["N", 0.1667, 0.6667, 0.1282], ["N", 0.3333, 1.0, 0.1282], ["N", 0.1667, 0.1667, 0.1282], ["N", 0.3333, 0.5, 0.1282], ["N", 0.5, 0.8333, 0.1282], ["N", 0.5, 0.3333, 0.1282], ["N", 0.6667, 0.6667, 0.1282], ["N", 0.8333, 1.0, 0.1282], ["N", 0.6667, 0.1667, 0.1282], ["N", 0.8333, 0.5, 0.1282], ["N", 0.0, 0.8333, 0.1282], ["N", 1.0, 0.3333, 0.1282], ["Ga", 0.1667, 0.6667, 0.1712], ["Ga", 0.3333, 1.0, 0.1712], ["Ga", 0.1667, 0.1667, 0.1712], ["Ga", 0.3333, 0.5, 0.1712], ["Ga", 0.5, 0.8333, 0.1712], ["Ga", 0.5, 0.3333, 0.1712], ["Ga", 0.6667, 0.6667, 0.1712], ["Ga", 0.8333, 1.0, 0.1712], ["Ga", 0.6667, 0.1667, 0.1712], ["Ga", 0.8333, 0.5, 0.1712], ["Ga", 0.0, 0.8333, 0.1712], ["Ga", 1.0, 0.3333, 0.1712], ["N", 0.0, 0.5, 0.1852], ["N", 0.1667, 0.8333, 0.1852], ["N", 0.0, 0.0, 0.1852], ["N", 0.1667, 0.3333, 0.1852], ["N", 0.3333, 0.6667, 0.1852], ["N", 0.3333, 0.1667, 0.1852], ["N", 0.5, 0.5, 0.1852], ["N", 0.6667, 0.8333, 0.1852], ["N", 0.5, 0.0, 0.1852], ["N", 0.6667, 0.3333, 0.1852], ["N", 0.8333, 0.6667, 0.1852], ["N", 0.8333, 0.1667, 0.1852], ["Ga", 0.0, 0.5, 0.2282], ["Ga", 0.1667, 0.8333, 0.2282], ["Ga", 0.0, 0.0, 0.2282], ["Ga", 0.1667, 0.3333, 0.2282], ["Ga", 0.3333, 0.6667, 0.2282], ["Ga", 0.3333, 0.1667, 0.2282], ["Ga", 0.5, 0.5, 0.2282], ["Ga", 0.6667, 0.8333, 0.2282], ["Ga", 0.5, 0.0, 0.2282], ["Ga", 0.6667, 0.3333, 0.2282], ["Ga", 0.8333, 0.6667, 0.2282], ["Ga", 0.8333, 0.1667, 0.2282], ["N", 0.1667, 0.6667, 0.2423], ["N", 0.3333, 1.0, 0.2423], ["N", 0.1667, 0.1667, 0.2423], ["N", 0.3333, 0.5, 0.2423], ["N", 0.5, 0.8333, 0.2423], ["N", 0.5, 0.3333, 0.2423], ["N", 0.6667, 0.6667, 0.2423], ["N", 0.8333, 1.0, 0.2423], ["N", 0.6667, 0.1667, 0.2423], ["N", 0.8333, 0.5, 0.2423], ["N", 0.0, 0.8333, 0.2423], ["N", 1.0, 0.3333, 0.2423], ["H", 0.3333, 1.0, 0.2647], ["H", 0.1667, 0.1667, 0.2647], ["H", 0.3333, 0.5, 0.2647], ["H", 0.5, 0.8333, 0.2647], ["H", 0.6667, 0.6667, 0.2647], ["H", 0.6667, 0.1667, 0.2647], ["H", 0.8333, 0.5, 0.2647], ["H", 0.0, 0.8333, 0.2647], ["H", 1.0, 0.3333, 0.2647], ["O", 0.6254, 0.9549, 0.7705], ["O", 0.8282, 0.7432, 0.8092], ["O", 0.4834, 0.2081, 0.7186], ["Y", 0.7263, 0.5154, 0.8045], ["Ti", 0.5131, 0.4821, 0.8733], ["Y", 0.3194, 0.8362, 0.9333], ["O", 0.3336, 0.8264, 0.7143], ["O", 0.0931, 0.5886, 0.8015], ["Y", 0.1885, 0.3625, 0.746], ["O", 0.7552, 0.1749, 0.7026], ["O", 0.9996, 0.494, 0.9602], ["O", 0.7451, 0.3294, 0.8228], ["Ti", 0.6826, 0.7564, 0.7052], ["Ti", 0.3775, 0.2245, 0.7848], ["O", 0.1355, 0.8183, 0.765], ["O", 0.7283, 0.2292, 0.7678], ["O", 0.6826, 0.3752, 0.6558], ["Y", 0.0696, 0.1195, 0.8053], ["O", 0.2337, 0.1821, 0.7607], ["O", 0.6624, 0.3562, 0.9549], ["O", 0.4937, 0.8364, 0.9076], ["O", 0.903, 0.0489, 0.9116], ["O", 0.1646, 0.3432, 0.796], ["O", 0.4817, 0.644, 0.7047], ["Y", 0.0826, 0.6774, 0.8749], ["O", 0.882, 0.427, 0.7094], ["O", 0.1784, 0.6082, 0.9104], ["Ti", 0.1428, 0.4864, 0.9423], ["Ti", 0.028, 0.8416, 0.6803], ["Ti", 0.2185, 0.7118, 0.6858], ["O", 0.311, 0.3623, 0.7038], ["O", 0.8731, 0.8081, 0.7044], ["O", 0.0434, 0.6922, 0.7024], ["Y", 0.8459, 0.5251, 0.9329], ["O", 0.1564, 0.3409, 0.9631], ["O", 0.5082, 0.5075, 0.9613], ["Y", 0.273, 0.0371, 0.8574], ["Y", 0.3115, 0.5717, 0.809], ["Ti", 0.3317, 0.5143, 0.6801], ["O", 0.319, 0.6651, 0.6571], ["O", 0.5011, 0.9995, 0.9575], ["O", 0.8514, 0.1727, 0.9599], ["Y", 0.8822, 0.1111, 0.8637], ["Y", 0.314, 0.0067, 0.7326], ["Ti", 0.8311, 0.5158, 0.6785], ["O", 0.3702, 0.824, 0.8024], ["O", 0.4746, 0.0511, 0.8466], ["O", 0.9909, 0.3505, 0.7567], ["O", 0.0098, 0.0108, 0.8504], ["O", 0.3877, 0.4766, 0.8473], ["O", 0.3254, 0.1838, 0.6562], ["O", 0.311, 0.1472, 0.9587], ["Y", 0.0305, 0.8842, 0.9333], ["Y", 0.1407, 0.1664, 0.6802], ["O", 0.5169, 0.6814, 0.7923], ["O", 0.6631, 0.8454, 0.9578], ["Y", 0.2121, 0.4559, 0.877], ["O", 0.291, 0.1747, 0.8206], ["O", 0.6897, 0.8552, 0.6596], ["O", 0.8543, 0.5619, 0.7626], ["O", 0.4115, 0.083, 0.7771], ["Y", 0.6849, 0.3563, 0.7397], ["Y", 0.676, 0.0213, 0.9298], ["O", 0.466, 0.5046, 0.6557], ["Y", 0.476, 0.7538, 0.7488], ["Y", 0.8166, 0.1121, 0.7455], ["Y", 0.4874, 0.8635, 0.8606], ["Ti", 0.1912, 0.7799, 0.8014], ["O", 0.2795, 0.6612, 0.8546], ["O", 0.9222, 0.987, 0.7688], ["O", 0.9596, 0.4568, 0.657], ["O", 0.8776, 0.472, 0.8889], ["Y", 0.5188, 0.664, 0.9314], ["Y", 0.5871, 0.0888, 0.8002], ["O", 0.1443, 0.833, 0.8363], ["O", 0.0187, 0.0406, 0.9619], ["O", 0.1753, 0.8217, 0.6575], ["O", 0.2237, 0.898, 0.8976], ["Y", 0.0561, 0.5702, 0.7449], ["O", 0.1764, 0.5347, 0.7024], ["O", 0.2695, 0.5812, 0.759], ["O", 0.0159, 0.9706, 0.6545], ["O", 0.0129, 0.226, 0.709], ["O", 0.9363, 0.7397, 0.8961], ["O", 0.6965, 0.5126, 0.703], ["O", 0.03, 0.328, 0.8501], ["O", 0.7062, 0.123, 0.886], ["Y", 0.9455, 0.3442, 0.8051], ["O", 0.6898, 0.8805, 0.8482], ["O", 0.5014, 0.3077, 0.8877], ["O", 0.6753, 0.5224, 0.851], ["O", 0.1531, 0.8245, 0.9602], ["O", 0.6871, 0.7355, 0.7444], ["Ti", 0.6857, 0.0149, 0.6757], ["O", 0.88, 0.6743, 0.6552], ["Y", 0.8135, 0.7675, 0.8605], ["Y", 0.9141, 0.7906, 0.7531], ["Ti", 0.9311, 0.3091, 0.6866], ["O", 0.5412, 0.007, 0.6572], ["O", 0.8605, 0.7011, 0.9577], ["Y", 0.4533, 0.3218, 0.9359], ["O", 0.1665, 0.3562, 0.6562], ["O", 0.3781, 0.4524, 0.9065], ["O", 0.6753, 0.9203, 0.7124], ["O", 0.0674, 0.3354, 0.9148], ["O", 0.3163, 0.6431, 0.959], ["O", 0.8532, 0.16, 0.6556], ["O", 0.1427, 0.9866, 0.7054], ["Ti", 0.998, 0.1754, 0.941], ["Y", 0.7223, 0.864, 0.7993], ["O", 0.8502, 0.1145, 0.8121], ["Y", 0.4938, 0.3412, 0.6826], ["Y", 0.6888, 0.3024, 0.8687], ["O", 0.6278, 0.6565, 0.8914], ["O", 0.5465, 0.3822, 0.7774]]}, "structure_after_r2scan": {"lattice_angstrom": [[9.567, 5.524, 0.0], [-9.567, 5.524, 0.0], [0.0, 0.0, 45.517]], "sites_fractional": [["Ga", 0.9962, 0.4937, 0.617], ["Ga", 0.1682, 0.8308, 0.6167], ["Ga", 0.9998, 0.9947, 0.6147], ["Ga", 0.1671, 0.3365, 0.6161], ["Ga", 0.3318, 0.6665, 0.6165], ["Ga", 0.3314, 0.1659, 0.617], ["Ga", 0.4966, 0.5002, 0.6161], ["Ga", 0.6685, 0.8329, 0.619], ["Ga", 0.5036, 0.0008, 0.6174], ["Ga", 0.6693, 0.3361, 0.6158], ["Ga", 0.838, 0.6662, 0.6152], ["Ga", 0.8377, 0.1671, 0.615], ["N", 0.1635, 0.6624, 0.6028], ["N", 0.3357, 0.9996, 0.6035], ["N", 0.1651, 0.167, 0.6024], ["N", 0.3327, 0.5019, 0.6016], ["N", 0.5015, 0.8324, 0.6034], ["N", 0.4999, 0.3338, 0.6027], ["N", 0.6685, 0.6669, 0.6038], ["N", 0.833, 0.9969, 0.6023], ["N", 0.6693, 0.1684, 0.6027], ["N", 0.835, 0.4995, 0.6013], ["N", 0.0038, 0.8314, 0.6011], ["N", 0.0008, 0.3329, 0.6015], ["Ga", 0.1659, 0.6658, 0.5598], ["Ga", 0.3338, 0.0, 0.56], ["Ga", 0.1666, 0.1672, 0.5596], ["Ga", 0.333, 0.5003, 0.5592], ["Ga", 0.5005, 0.8332, 0.5601], ["Ga", 0.4999, 0.3335, 0.5597], ["Ga", 0.6669, 0.6672, 0.5601], ["Ga", 0.8329, 0.9991, 0.5595], ["Ga", 0.6668, 0.167, 0.5596], ["Ga", 0.8339, 0.4999, 0.5591], ["Ga", 0.0009, 0.833, 0.5589], ["Ga", 0.0004, 0.3337, 0.5591], ["N", 0.0, 0.5, 0.5453], ["N", 0.1667, 0.8333, 0.5453], ["N", 0.0, 0.0, 0.5453], ["N", 0.1667, 0.3333, 0.5453], ["N", 0.3333, 0.6667, 0.5453], ["N", 0.3333, 0.1667, 0.5453], ["N", 0.5, 0.5, 0.5453], ["N", 0.6667, 0.8333, 0.5453], ["N", 0.5, 0.0, 0.5453], ["N", 0.6667, 0.3333, 0.5453], ["N", 0.8333, 0.6667, 0.5453], ["N", 0.8333, 0.1667, 0.5453], ["Ga", 0.0, 0.5, 0.5023], ["Ga", 0.1667, 0.8333, 0.5023], ["Ga", 0.0, 0.0, 0.5023], ["Ga", 0.1667, 0.3333, 0.5023], ["Ga", 0.3333, 0.6667, 0.5023], ["Ga", 0.3333, 0.1667, 0.5023], ["Ga", 0.5, 0.5, 0.5023], ["Ga", 0.6667, 0.8333, 0.5023], ["Ga", 0.5, 0.0, 0.5023], ["Ga", 0.6667, 0.3333, 0.5023], ["Ga", 0.8333, 0.6667, 0.5023], ["Ga", 0.8333, 0.1667, 0.5023], ["N", 0.1667, 0.6667, 0.4882], ["N", 0.3333, 1.0, 0.4882], ["N", 0.1667, 0.1667, 0.4882], ["N", 0.3333, 0.5, 0.4882], ["N", 0.5, 0.8333, 0.4882], ["N", 0.5, 0.3333, 0.4882], ["N", 0.6667, 0.6667, 0.4882], ["N", 0.8333, 1.0, 0.4882], ["N", 0.6667, 0.1667, 0.4882], ["N", 0.8333, 0.5, 0.4882], ["N", 0.0, 0.8333, 0.4882], ["N", 1.0, 0.3333, 0.4882], ["Ga", 0.1667, 0.6667, 0.4452], ["Ga", 0.3333, 1.0, 0.4452], ["Ga", 0.1667, 0.1667, 0.4452], ["Ga", 0.3333, 0.5, 0.4452], ["Ga", 0.5, 0.8333, 0.4452], ["Ga", 0.5, 0.3333, 0.4452], ["Ga", 0.6667, 0.6667, 0.4452], ["Ga", 0.8333, 1.0, 0.4452], ["Ga", 0.6667, 0.1667, 0.4452], ["Ga", 0.8333, 0.5, 0.4452], ["Ga", 0.0, 0.8333, 0.4452], ["Ga", 1.0, 0.3333, 0.4452], ["N", 0.0, 0.5, 0.4312], ["N", 0.1667, 0.8333, 0.4312], ["N", 0.0, 0.0, 0.4312], ["N", 0.1667, 0.3333, 0.4312], ["N", 0.3333, 0.6667, 0.4312], ["N", 0.3333, 0.1667, 0.4312], ["N", 0.5, 0.5, 0.4312], ["N", 0.6667, 0.8333, 0.4312], ["N", 0.5, 0.0, 0.4312], ["N", 0.6667, 0.3333, 0.4312], ["N", 0.8333, 0.6667, 0.4312], ["N", 0.8333, 0.1667, 0.4312], ["Ga", 0.0, 0.5, 0.3882], ["Ga", 0.1667, 0.8333, 0.3882], ["Ga", 0.0, 0.0, 0.3882], ["Ga", 0.1667, 0.3333, 0.3882], ["Ga", 0.3333, 0.6667, 0.3882], ["Ga", 0.3333, 0.1667, 0.3882], ["Ga", 0.5, 0.5, 0.3882], ["Ga", 0.6667, 0.8333, 0.3882], ["Ga", 0.5, 0.0, 0.3882], ["Ga", 0.6667, 0.3333, 0.3882], ["Ga", 0.8333, 0.6667, 0.3882], ["Ga", 0.8333, 0.1667, 0.3882], ["N", 0.1667, 0.6667, 0.3741], ["N", 0.3333, 1.0, 0.3741], ["N", 0.1667, 0.1667, 0.3741], ["N", 0.3333, 0.5, 0.3741], ["N", 0.5, 0.8333, 0.3741], ["N", 0.5, 0.3333, 0.3741], ["N", 0.6667, 0.6667, 0.3741], ["N", 0.8333, 1.0, 0.3741], ["N", 0.6667, 0.1667, 0.3741], ["N", 0.8333, 0.5, 0.3741], ["N", 0.0, 0.8333, 0.3741], ["N", 1.0, 0.3333, 0.3741], ["H", 0.3333, 1.0, 0.3517], ["H", 0.1667, 0.1667, 0.3517], ["H", 0.3333, 0.5, 0.3517], ["H", 0.5, 0.8333, 0.3517], ["H", 0.6667, 0.6667, 0.3517], ["H", 0.6667, 0.1667, 0.3517], ["H", 0.8333, 0.5, 0.3517], ["H", 0.0, 0.8333, 0.3517], ["H", 1.0, 0.3333, 0.3517], ["Ga", 0.998, 0.4998, 0.0022], ["Ga", 0.1649, 0.8332, 0.0005], ["Ga", 0.0016, 0.0058, 0.0021], ["Ga", 0.1687, 0.3342, 0.0035], ["Ga", 0.3332, 0.6644, 0.0008], ["Ga", 0.3276, 0.1612, 0.9988], ["Ga", 0.5021, 0.5007, 0.001], ["Ga", 0.6665, 0.8347, 0.998], ["Ga", 0.4989, 0.0009, 0.9981], ["Ga", 0.6644, 0.336, 0.9963], ["Ga", 0.8357, 0.6744, 0.9982], ["Ga", 0.8339, 0.1686, 0.0013], ["N", 0.1664, 0.6662, 0.0143], ["N", 0.3333, 0.9986, 0.0139], ["N", 0.1686, 0.1685, 0.0157], ["N", 0.3358, 0.5016, 0.0152], ["N", 0.4992, 0.8338, 0.0133], ["N", 0.4984, 0.33, 0.0132], ["N", 0.6692, 0.6704, 0.0136], ["N", 0.8311, 0.0005, 0.0143], ["N", 0.6661, 0.1703, 0.0123], ["N", 0.8308, 0.5025, 0.0126], ["N", 0.0007, 0.8374, 0.0144], ["N", 0.9988, 0.3342, 0.0154], ["Ga", 0.1672, 0.6671, 0.0572], ["Ga", 0.3338, 0.0002, 0.0565], ["Ga", 0.1677, 0.1667, 0.0578], ["Ga", 0.3344, 0.5008, 0.0577], ["Ga", 0.5004, 0.8339, 0.0563], ["Ga", 0.4998, 0.3323, 0.0562], ["Ga", 0.6676, 0.6679, 0.0565], ["Ga", 0.8324, 0.9994, 0.057], ["Ga", 0.6659, 0.1675, 0.0561], ["Ga", 0.8317, 0.5001, 0.0562], ["Ga", 0.9998, 0.8334, 0.057], ["Ga", 0.9995, 0.3332, 0.0579], ["N", 0.0, 0.5, 0.0711], ["N", 0.1667, 0.8333, 0.0711], ["N", 0.0, 0.0, 0.0711], ["N", 0.1667, 0.3333, 0.0711], ["N", 0.3333, 0.6667, 0.0711], ["N", 0.3333, 0.1667, 0.0711], ["N", 0.5, 0.5, 0.0711], ["N", 0.6667, 0.8333, 0.0711], ["N", 0.5, 0.0, 0.0711], ["N", 0.6667, 0.3333, 0.0711], ["N", 0.8333, 0.6667, 0.0711], ["N", 0.8333, 0.1667, 0.0711], ["Ga", 0.0, 0.5, 0.1141], ["Ga", 0.1667, 0.8333, 0.1141], ["Ga", 0.0, 0.0, 0.1141], ["Ga", 0.1667, 0.3333, 0.1141], ["Ga", 0.3333, 0.6667, 0.1141], ["Ga", 0.3333, 0.1667, 0.1141], ["Ga", 0.5, 0.5, 0.1141], ["Ga", 0.6667, 0.8333, 0.1141], ["Ga", 0.5, 0.0, 0.1141], ["Ga", 0.6667, 0.3333, 0.1141], ["Ga", 0.8333, 0.6667, 0.1141], ["Ga", 0.8333, 0.1667, 0.1141], ["N", 0.1667, 0.6667, 0.1282], ["N", 0.3333, 1.0, 0.1282], ["N", 0.1667, 0.1667, 0.1282], ["N", 0.3333, 0.5, 0.1282], ["N", 0.5, 0.8333, 0.1282], ["N", 0.5, 0.3333, 0.1282], ["N", 0.6667, 0.6667, 0.1282], ["N", 0.8333, 1.0, 0.1282], ["N", 0.6667, 0.1667, 0.1282], ["N", 0.8333, 0.5, 0.1282], ["N", 0.0, 0.8333, 0.1282], ["N", 1.0, 0.3333, 0.1282], ["Ga", 0.1667, 0.6667, 0.1712], ["Ga", 0.3333, 1.0, 0.1712], ["Ga", 0.1667, 0.1667, 0.1712], ["Ga", 0.3333, 0.5, 0.1712], ["Ga", 0.5, 0.8333, 0.1712], ["Ga", 0.5, 0.3333, 0.1712], ["Ga", 0.6667, 0.6667, 0.1712], ["Ga", 0.8333, 1.0, 0.1712], ["Ga", 0.6667, 0.1667, 0.1712], ["Ga", 0.8333, 0.5, 0.1712], ["Ga", 0.0, 0.8333, 0.1712], ["Ga", 1.0, 0.3333, 0.1712], ["N", 0.0, 0.5, 0.1852], ["N", 0.1667, 0.8333, 0.1852], ["N", 0.0, 0.0, 0.1852], ["N", 0.1667, 0.3333, 0.1852], ["N", 0.3333, 0.6667, 0.1852], ["N", 0.3333, 0.1667, 0.1852], ["N", 0.5, 0.5, 0.1852], ["N", 0.6667, 0.8333, 0.1852], ["N", 0.5, 0.0, 0.1852], ["N", 0.6667, 0.3333, 0.1852], ["N", 0.8333, 0.6667, 0.1852], ["N", 0.8333, 0.1667, 0.1852], ["Ga", 0.0, 0.5, 0.2282], ["Ga", 0.1667, 0.8333, 0.2282], ["Ga", 0.0, 0.0, 0.2282], ["Ga", 0.1667, 0.3333, 0.2282], ["Ga", 0.3333, 0.6667, 0.2282], ["Ga", 0.3333, 0.1667, 0.2282], ["Ga", 0.5, 0.5, 0.2282], ["Ga", 0.6667, 0.8333, 0.2282], ["Ga", 0.5, 0.0, 0.2282], ["Ga", 0.6667, 0.3333, 0.2282], ["Ga", 0.8333, 0.6667, 0.2282], ["Ga", 0.8333, 0.1667, 0.2282], ["N", 0.1667, 0.6667, 0.2423], ["N", 0.3333, 1.0, 0.2423], ["N", 0.1667, 0.1667, 0.2423], ["N", 0.3333, 0.5, 0.2423], ["N", 0.5, 0.8333, 0.2423], ["N", 0.5, 0.3333, 0.2423], ["N", 0.6667, 0.6667, 0.2423], ["N", 0.8333, 1.0, 0.2423], ["N", 0.6667, 0.1667, 0.2423], ["N", 0.8333, 0.5, 0.2423], ["N", 0.0, 0.8333, 0.2423], ["N", 1.0, 0.3333, 0.2423], ["H", 0.3333, 1.0, 0.2647], ["H", 0.1667, 0.1667, 0.2647], ["H", 0.3333, 0.5, 0.2647], ["H", 0.5, 0.8333, 0.2647], ["H", 0.6667, 0.6667, 0.2647], ["H", 0.6667, 0.1667, 0.2647], ["H", 0.8333, 0.5, 0.2647], ["H", 0.0, 0.8333, 0.2647], ["H", 1.0, 0.3333, 0.2647], ["O", 0.624, 0.9469, 0.7711], ["O", 0.8225, 0.7304, 0.8112], ["O", 0.4779, 0.1999, 0.7188], ["Y", 0.7268, 0.5052, 0.8046], ["Ti", 0.5067, 0.4698, 0.8729], ["Y", 0.318, 0.8291, 0.9332], ["O", 0.3196, 0.8127, 0.7151], ["O", 0.084, 0.579, 0.802], ["Y", 0.1848, 0.3521, 0.7464], ["O", 0.7559, 0.1734, 0.703], ["O", 0.998, 0.4912, 0.9604], ["O", 0.743, 0.3182, 0.823], ["Ti", 0.6747, 0.758, 0.7048], ["Ti", 0.3748, 0.2125, 0.7852], ["O", 0.1293, 0.8094, 0.7649], ["O", 0.7278, 0.2222, 0.768], ["O", 0.6793, 0.3705, 0.6559], ["Y", 0.0646, 0.1059, 0.8059], ["O", 0.2341, 0.1717, 0.7604], ["O", 0.6637, 0.3563, 0.9549], ["O", 0.4916, 0.8276, 0.9075], ["O", 0.8996, 0.044, 0.9116], ["O", 0.1599, 0.3313, 0.796], ["O", 0.4749, 0.6419, 0.7048], ["Y", 0.0829, 0.675, 0.8748], ["O", 0.881, 0.4218, 0.7096], ["O", 0.1742, 0.6036, 0.9105], ["Ti", 0.1408, 0.4822, 0.9424], ["Ti", 0.0206, 0.8348, 0.6797], ["Ti", 0.2084, 0.702, 0.686], ["O", 0.3093, 0.3585, 0.7041], ["O", 0.8621, 0.8001, 0.7029], ["O", 0.0331, 0.6847, 0.7024], ["Y", 0.8474, 0.5244, 0.9323], ["O", 0.1517, 0.336, 0.9634], ["O", 0.5039, 0.5003, 0.9611], ["Y", 0.2866, 0.0371, 0.8582], ["Y", 0.3052, 0.562, 0.8088], ["Ti", 0.3288, 0.5093, 0.6801], ["O", 0.3123, 0.658, 0.6573], ["O", 0.4996, 0.9936, 0.9576], ["O", 0.847, 0.1665, 0.9599], ["Y", 0.8743, 0.1014, 0.8632], ["Y", 0.3061, 0.9994, 0.7331], ["Ti", 0.8288, 0.5105, 0.6787], ["O", 0.3605, 0.8084, 0.8012], ["O", 0.4762, 0.0394, 0.846], ["O", 0.9883, 0.3436, 0.7567], ["O", 0.995, 0.9974, 0.8501], ["O", 0.3824, 0.4698, 0.8474], ["O", 0.3235, 0.1796, 0.6566], ["O", 0.3111, 0.1462, 0.9589], ["Y", 0.0302, 0.8811, 0.9334], ["Y", 0.1392, 0.1606, 0.6809], ["O", 0.5117, 0.6716, 0.7924], ["O", 0.6578, 0.8367, 0.9578], ["Y", 0.2068, 0.4475, 0.877], ["O", 0.2861, 0.1623, 0.8208], ["O", 0.6853, 0.8561, 0.6597], ["O", 0.8493, 0.5543, 0.7621], ["O", 0.408, 0.0711, 0.7773], ["Y", 0.6822, 0.3467, 0.7395], ["Y", 0.6737, 0.014, 0.9296], ["O", 0.4635, 0.5007, 0.6561], ["Y", 0.4699, 0.7472, 0.7497], ["Y", 0.8149, 0.1054, 0.7456], ["Y", 0.4832, 0.8503, 0.8605], ["Ti", 0.1845, 0.7709, 0.8014], ["O", 0.274, 0.6519, 0.8548], ["O", 0.9209, 0.9747, 0.7689], ["O", 0.9594, 0.4555, 0.6571], ["O", 0.8761, 0.4686, 0.8884], ["Y", 0.5158, 0.6554, 0.9308], ["Y", 0.5886, 0.0827, 0.8003], ["O", 0.1495, 0.8317, 0.8368], ["O", 0.0167, 0.0365, 0.9618], ["O", 0.1688, 0.8157, 0.6576], ["O", 0.2255, 0.8935, 0.8976], ["Y", 0.0537, 0.5633, 0.7452], ["O", 0.1653, 0.5237, 0.702], ["O", 0.2641, 0.5702, 0.7591], ["O", 0.0145, 0.9688, 0.6545], ["O", 0.0109, 0.2189, 0.7094], ["O", 0.9356, 0.7339, 0.8969], ["O", 0.6939, 0.502, 0.7035], ["O", 0.0266, 0.3177, 0.8501], ["O", 0.7026, 0.1173, 0.8863], ["Y", 0.9439, 0.3338, 0.8051], ["O", 0.6842, 0.8699, 0.848], ["O", 0.4898, 0.2912, 0.8865], ["O", 0.6683, 0.5063, 0.851], ["O", 0.1547, 0.823, 0.9603], ["O", 0.683, 0.7341, 0.744], ["Ti", 0.6839, 0.017, 0.6758], ["O", 0.8748, 0.6686, 0.6551], ["Y", 0.8101, 0.7592, 0.8607], ["Y", 0.9108, 0.7823, 0.7503], ["Ti", 0.935, 0.3089, 0.6869], ["O", 0.5397, 0.0107, 0.6574], ["O", 0.8619, 0.6984, 0.958], ["Y", 0.4535, 0.316, 0.9354], ["O", 0.1634, 0.3499, 0.6566], ["O", 0.3744, 0.4425, 0.9063], ["O", 0.6692, 0.9199, 0.7127], ["O", 0.0649, 0.3307, 0.9149], ["O", 0.3137, 0.6382, 0.9592], ["O", 0.8521, 0.1589, 0.6558], ["O", 0.1314, 0.976, 0.7063], ["Ti", 0.9947, 0.171, 0.9408], ["Y", 0.7201, 0.852, 0.7989], ["O", 0.8474, 0.1045, 0.8116], ["Y", 0.4915, 0.3363, 0.6831], ["Y", 0.6879, 0.2983, 0.8688], ["O", 0.6245, 0.6426, 0.8916], ["O", 0.5454, 0.3687, 0.7784]]}, "definitions": "The barrier for holes is the channel's valence edge less the insulator's, and that for electrons is the insulator's conduction edge less the channel's. By our own rule, the glass's valence edge passes over one filled level for every 20 anions, which in oxides usually puts it 0.2 to 0.7 eV under the highest, and with nitrogen can put it further. Its conduction edge passes over up to as many empty levels that are spread over fewer than ten atoms.", "run_times": ["r²SCAN and HSE06 on the channel's crystal (4 atoms): 11 s on 16 vCPUs (Intel Xeon).", "melt, quench and vibrations of the glass with PET-MAD, 6 runs (98 atoms): 1,587 to 1,662 s each on 4 vCPUs (AMD EPYC).", "r²SCAN relaxation of the glass in the DFT code, 6 runs (98 atoms): 84 to 285 s each on 16 vCPUs (AMD EPYC).", "levels of the glass in the DFT code, once with HSE06 and twice with dielectric-dependent PBE0, 6 runs (98 atoms): 215 to 351 s each on 16 vCPUs (AMD EPYC).", "melt and quench of the insulator on the channel with PET-MAD, 10 runs (283 atoms): 830 to 1,742 s each on 16 vCPUs (AMD EPYC, Intel Xeon).", "r²SCAN relaxation of the stack in the DFT code, 10 runs (373 atoms): 442 to 1,007 s each on 16 vCPUs (AMD EPYC, Intel Xeon)."]}